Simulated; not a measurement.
{"pair": "Se–Te", "atomic_numbers": [34, 52], "series": ["Short-range repulsion between Se and another atom", "Short-range repulsion between Te and another atom"], "about": "The energy of two neutral atoms as they're pushed together, over that of the separate atoms in the same method. It sets how an ion scatters and slows in plasma etching, sputtering and implantation. Each value is that of the lowest electronic state found with the nuclei at rest. A real collision can be too fast to stay in that state, and can eject electrons, and in a solid the neighbours change the last few eV.", "method": "All-electron calculations in PySCF, spin-unrestricted, with scalar relativity (spin-free X2C), Gaussian nuclei, density fitting and no spin–orbit coupling. The basis is Dyall's uncontracted all-electron triple-zeta one, to which we added even-tempered diffuse functions, and d and f functions in its gaps. It has no counterpoise correction. Of the functionals, r²SCAN is the main one, and only ωB97M-V has a term for dispersion.", "search": "At each distance r²SCAN searched the spins and the numbers of filled σ, π, δ and φ orbitals, in the like double-zeta basis, with real orbitals and the symmetry C2v. It moved one electron at a time, tried the neighbouring distances' configurations and orbitals, and tried opposite spins on the two atoms. The other methods ranked up to twelve of its configurations within 2 eV of its lowest, in that basis. Its own lowest few and each of theirs were then run in the triple-zeta basis, where each method gives its lowest. They all start from r²SCAN's orbitals, so they can miss a state that it puts higher or lacks, as where Hartree–Fock would part the two spins further, or slide into another of the same symmetry. No solution's stability was tested, so one may be a saddle point, and too high. For each free atom, up to eight within 2 eV were run in every method. A d-block atom was also run from every high-spin filling of its s and d orbitals, and of their hybrids. Under about 100 eV, Hartree–Fock then made a like search of its own for the pair, and gives the lower of its two results. MP2 and CCSD(T) weren't run on that search's states.", "correlated_methods": "CCSD(T) is unrestricted MP2 in the triple-zeta basis, plus the difference between CCSD(T) and MP2 in the double-zeta one, without its highest empty orbitals. For the pair it's the lowest over the configurations that are lowest in r²SCAN, ωB97M-V or MP2. A run with an amplitude over 0.6 has broken down, and isn't counted, for the pair or for an atom. CCSD(T) also needs the same Hartree–Fock determinant in both bases. So under 100 eV it isn't given where a jump in the difference between their MP2 correlation energies suggests otherwise, as at about 0.2% of points. MP2 and CCSD(T) correlate the outer 32 of the 86 electrons, and are given only at distances where a gap still lies between those and the rest. In MP2 tests of four heavy pairs that freeze shallow shells, that raised the repulsion by up to 4% at 20 to 110 eV, and by up to 16% at a few eV.", "formulas": "ZBL, Kr–C and Molière aren't calculations of this pair. They're the general screened Coulomb formulas that simulators of sputtering and implantation use, with the last two on Firsov's screening length, as in SDTrimSP's manual (Mutzke et al., report IPP 2019-02).", "numerical_checks": "A sample of 89 pairs was searched again, about twice as widely. Atoms with open d shells are the hardest to search, and there is one such atom in 39 of those pairs, and two in 14. Of the sample's 1845 distances, the second search was over 0.05 eV lower at 5 (at worst by 0.08 eV, for Mg–La at 2.2 Å, or 4% of its energy of 2.11 eV), and the first at 4 (at worst by 0.12 eV, for Br–Zr at 2 Å, or 7.1% of its energy of -1.67 eV). At 24 test geometries of 12 pairs, a much finer grid, exact integrals on the same density, and dropping fewer nearly dependent functions each moved r²SCAN's repulsion by at most 0.004 eV, and at most 0.7%.", "lab_check": "This sort of pair hasn't been checked against measurements, which we have only for pairs of noble gases. Pairs of noble gases missed our check against 26 curves of 14 pairs, which were fitted to the scattering of fast beams between 1954 and 1974, and mostly come from one review (Leonas, Sov. Phys. Usp. 15, 266 (1973)). At the middles of those curves, from 0.4 to 78 eV, r²SCAN's closest approach is off by a mean 5.4% (the mark was 5%, the signed mean is +3.7% and the worst 13%), CCSD(T)'s by 5.4% and the ZBL formula's by 9.7%. In its changes between pairs, of a mean 0.61 Å, r²SCAN is off by 21% (the mark was a third), with the right sign in 219 of the 222 over 0.1 Å.", "free_atoms_in_r²SCAN": {"Se": {"spin": 2, "highest_filled_level_eV": -5.98}, "Te": {"spin": 2, "highest_filled_level_eV": -5.5}}, "energies_eV": [{"distance_Å": 0.3, "r²SCAN": 10459.2, "LDA": 10432.2, "PBE0": 10452.5, "ωB97M-V": 10458.8, "Hartree–Fock": 10472.0, "ZBL": 10804.6, "Kr–C": 10273.7, "Molière": 10906.2}, {"distance_Å": 0.35, "r²SCAN": 7108.3, "LDA": 7085.3, "PBE0": 7103.6, "ωB97M-V": 7108.9, "Hartree–Fock": 7123.0, "MP2": 7120.7, "CCSD(T)": 7121.3, "ZBL": 7237.6, "Kr–C": 6873.2, "Molière": 7632.9}, {"distance_Å": 0.4, "r²SCAN": 4995.2, "LDA": 4976.4, "PBE0": 4991.8, "ωB97M-V": 4996.1, "Hartree–Fock": 5009.9, "ZBL": 5017.9, "Kr–C": 4747.9, "Molière": 5508.9}, {"distance_Å": 0.45, "r²SCAN": 3516.3, "LDA": 3501.6, "PBE0": 3513.6, "ωB97M-V": 3517.1, "Hartree–Fock": 3526.3, "ZBL": 3576.1, "Kr–C": 3365.7, "Molière": 4064.0}, {"distance_Å": 0.5, "r²SCAN": 2550.8, "LDA": 2538.5, "PBE0": 2549.1, "ωB97M-V": 2551.9, "Hartree–Fock": 2561.1, "ZBL": 2606.4, "Kr–C": 2437.6, "Molière": 3046.7}, {"distance_Å": 0.6, "r²SCAN": 1449.6, "LDA": 1440.0, "PBE0": 1448.3, "ωB97M-V": 1450.7, "Hartree–Fock": 1458.7, "ZBL": 1458.8, "Kr–C": 1346.2, "Molière": 1771.7}, {"distance_Å": 0.7, "r²SCAN": 873.1, "LDA": 865.6, "PBE0": 872.3, "ωB97M-V": 874.4, "Hartree–Fock": 881.6, "ZBL": 860.5, "Kr–C": 783.8, "Molière": 1063.2}, {"distance_Å": 0.8, "r²SCAN": 531.3, "LDA": 525.3, "PBE0": 530.9, "ωB97M-V": 532.5, "Hartree–Fock": 538.3, "MP2": 532.6, "CCSD(T)": 533.8, "ZBL": 527.8, "Kr–C": 474.4, "Molière": 652.0}, {"distance_Å": 0.9, "r²SCAN": 326.4, "LDA": 321.7, "PBE0": 326.1, "ωB97M-V": 327.4, "Hartree–Fock": 331.6, "MP2": 326.4, "CCSD(T)": 327.4, "ZBL": 333.8, "Kr–C": 295.5, "Molière": 406.4}, {"distance_Å": 1.0, "r²SCAN": 206.4, "LDA": 202.7, "PBE0": 206.2, "ωB97M-V": 207.2, "Hartree–Fock": 210.6, "MP2": 205.9, "CCSD(T)": 206.9, "ZBL": 216.5, "Kr–C": 188.0, "Molière": 256.5}, {"distance_Å": 1.1, "r²SCAN": 134.4, "LDA": 131.3, "PBE0": 134.3, "ωB97M-V": 135.1, "Hartree–Fock": 138.1, "MP2": 133.8, "CCSD(T)": 134.7, "ZBL": 143.6, "Kr–C": 121.6, "Molière": 163.5}, {"distance_Å": 1.2, "r²SCAN": 89.06, "LDA": 86.36, "PBE0": 89.01, "ωB97M-V": 89.63, "Hartree–Fock": 92.5, "MP2": 88.47, "CCSD(T)": 89.36, "ZBL": 97.06, "Kr–C": 79.58, "Molière": 105.1}, {"distance_Å": 1.3, "r²SCAN": 59.14, "LDA": 56.75, "PBE0": 59.1, "ωB97M-V": 59.62, "Hartree–Fock": 62.35, "MP2": 58.62, "CCSD(T)": 59.44, "ZBL": 66.8, "Kr–C": 52.6, "Molière": 68.06}, {"distance_Å": 1.4, "r²SCAN": 38.73, "LDA": 36.6, "PBE0": 38.69, "ωB97M-V": 39.13, "Hartree–Fock": 41.71, "MP2": 38.28, "CCSD(T)": 39.04, "ZBL": 46.73, "Kr–C": 35.04, "Molière": 44.32}, {"distance_Å": 1.5, "r²SCAN": 24.58, "LDA": 22.7, "PBE0": 24.55, "ωB97M-V": 24.93, "Hartree–Fock": 27.34, "MP2": 24.22, "CCSD(T)": 24.9, "ZBL": 33.18, "Kr–C": 23.49, "Molière": 29.01}, {"distance_Å": 1.6, "r²SCAN": 14.78, "LDA": 13.12, "PBE0": 14.77, "ωB97M-V": 15.1, "Hartree–Fock": 17.34, "MP2": 14.52, "CCSD(T)": 15.11, "ZBL": 23.88, "Kr–C": 15.83, "Molière": 19.07}, {"distance_Å": 1.8, "r²SCAN": 3.506, "LDA": 2.174, "PBE0": 3.538, "ωB97M-V": 3.825, "Hartree–Fock": 5.816, "MP2": 3.438, "CCSD(T)": 3.885, "ZBL": 12.81, "Kr–C": 7.278, "Molière": 8.339}, {"distance_Å": 2.0, "r²SCAN": -1.407, "LDA": -2.554, "PBE0": -1.338, "ωB97M-V": -1.05, "Hartree–Fock": 0.82, "MP2": -1.315, "CCSD(T)": -0.986, "ZBL": 7.151, "Kr–C": 3.391, "Molière": 3.691}, {"distance_Å": 2.2, "r²SCAN": -3.191, "LDA": -4.251, "PBE0": -3.085, "ωB97M-V": -2.761, "Hartree–Fock": -0.916, "MP2": -2.984, "CCSD(T)": -2.745, "ZBL": 4.115, "Kr–C": 1.597, "Molière": 1.651}], "closest_approach": {"about": "The turning point of a head-on collision with that energy in the centre-of-mass frame, by interpolating each method's energies.", "values": [{"energy_eV": 1, "distance_Å": {"r²SCAN": 1.879, "LDA": 1.836, "PBE0": 1.881, "ωB97M-V": 1.892, "Hartree–Fock": 1.988, "MP2": 1.879, "CCSD(T)": 1.895, "ZBL": 2.75, "Kr–C": 2.325, "Molière": 2.326}, "formulas'_errors_in_%_of_r²SCAN's_distance": {"ZBL": 46.3, "Kr–C": 23.7, "Molière": 23.7}, "of_the_methods_but_Hartree–Fock": {"spread_in_%_of_r²SCAN's_distance": 3.1, "against_ZBL": "all stop the atoms closer together"}}, {"energy_eV": 3, "distance_Å": {"r²SCAN": 1.814, "LDA": 1.777, "PBE0": 1.815, "ωB97M-V": 1.824, "Hartree–Fock": 1.889, "MP2": 1.813, "CCSD(T)": 1.826, "ZBL": 2.319, "Kr–C": 2.032, "Molière": 2.051}, "formulas'_errors_in_%_of_r²SCAN's_distance": {"ZBL": 27.8, "Kr–C": 12.0, "Molière": 13.1}, "of_the_methods_but_Hartree–Fock": {"spread_in_%_of_r²SCAN's_distance": 2.7, "against_ZBL": "all stop the atoms closer together"}}, {"energy_eV": 10, "distance_Å": {"r²SCAN": 1.666, "LDA": 1.643, "PBE0": 1.666, "ωB97M-V": 1.671, "Hartree–Fock": 1.708, "MP2": 1.663, "CCSD(T)": 1.672, "ZBL": 1.884, "Kr–C": 1.718, "Molière": 1.756}, "formulas'_errors_in_%_of_r²SCAN's_distance": {"ZBL": 13.0, "Kr–C": 3.1, "Molière": 5.4}, "of_the_methods_but_Hartree–Fock": {"spread_in_%_of_r²SCAN's_distance": 1.7, "against_ZBL": "all stop the atoms closer together"}}, {"energy_eV": 30, "distance_Å": {"r²SCAN": 1.457, "LDA": 1.443, "PBE0": 1.457, "ωB97M-V": 1.46, "Hartree–Fock": 1.479, "MP2": 1.454, "CCSD(T)": 1.46, "ZBL": 1.53, "Kr–C": 1.439, "Molière": 1.492}, "formulas'_errors_in_%_of_r²SCAN's_distance": {"ZBL": 5.0, "Kr–C": -1.3, "Molière": 2.4}, "of_the_methods_but_Hartree–Fock": {"spread_in_%_of_r²SCAN's_distance": 1.2, "against_ZBL": "all stop the atoms closer together"}}, {"energy_eV": 100, "distance_Å": {"r²SCAN": 1.172, "LDA": 1.165, "PBE0": 1.172, "ωB97M-V": 1.173, "Hartree–Fock": 1.18, "MP2": 1.17, "CCSD(T)": 1.172, "ZBL": 1.192, "Kr–C": 1.146, "Molière": 1.211}, "formulas'_errors_in_%_of_r²SCAN's_distance": {"ZBL": 1.8, "Kr–C": -2.2, "Molière": 3.4}, "of_the_methods_but_Hartree–Fock": {"spread_in_%_of_r²SCAN's_distance": 0.7, "against_ZBL": "all stop the atoms closer together"}}, {"energy_eV": 300, "distance_Å": {"r²SCAN": 0.918, "LDA": 0.915, "PBE0": 0.918, "ωB97M-V": 0.919, "Hartree–Fock": 0.922, "MP2": 0.918, "CCSD(T)": 0.919, "ZBL": 0.924, "Kr–C": 0.897, "Molière": 0.966}, "formulas'_errors_in_%_of_r²SCAN's_distance": {"ZBL": 0.7, "Kr–C": -2.3, "Molière": 5.2}, "of_the_methods_but_Hartree–Fock": {"spread_in_%_of_r²SCAN's_distance": 0.4, "against_ZBL": "all stop the atoms closer together"}}, {"energy_eV": 1000, "distance_Å": {"r²SCAN": 0.673, "LDA": 0.671, "PBE0": 0.673, "ωB97M-V": 0.673, "Hartree–Fock": 0.675, "ZBL": 0.671, "Kr–C": 0.654, "Molière": 0.712}, "formulas'_errors_in_%_of_r²SCAN's_distance": {"ZBL": -0.3, "Kr–C": -2.8, "Molière": 5.9}, "of_the_methods_but_Hartree–Fock": {"spread_in_%_of_r²SCAN's_distance": 0.3, "against_ZBL": "all stop the atoms farther apart"}}, {"energy_eV": 3000, "distance_Å": {"r²SCAN": 0.4742, "LDA": 0.4735, "PBE0": 0.4741, "ωB97M-V": 0.4742, "Hartree–Fock": 0.4747, "ZBL": 0.4774, "Kr–C": 0.4675, "Molière": 0.503}, "formulas'_errors_in_%_of_r²SCAN's_distance": {"ZBL": 0.7, "Kr–C": -1.4, "Molière": 6.0}, "of_the_methods_but_Hartree–Fock": {"spread_in_%_of_r²SCAN's_distance": 0.2, "against_ZBL": "all stop the atoms closer together"}}]}, "momentum_transfer_cross_section": {"about": "The classical scattering integral of 1 − cos θ over the impact area, at that energy in the centre-of-mass frame, by our own quadrature. A calculated curve counts only where it's positive, so the pair's attraction is left out. The nuclear stopping is the energy that the moving atom loses to one at rest, integrated over the impact area, and so is that area times half its loss in a head-on collision. It's for the elements' mean masses, and leaves out electronic stopping.", "values": [{"energy_eV": 100, "area_Å²": {"r²SCAN": 5.03, "LDA": 4.96, "PBE0": 5.03, "ωB97M-V": 5.04, "Hartree–Fock": 5.11, "MP2": 5.01, "CCSD(T)": 5.04, "ZBL": 5.18, "Kr–C": 4.74, "Molière": 5.23}, "formulas'_errors_in_%_of_r²SCAN's_area": {"ZBL": 3.0, "Kr–C": -5.8, "Molière": 3.9}, "nuclear_stopping": {"Se on Te": {"energy_in_the_laboratory_eV": 162, "eV_Å²": {"r²SCAN": 385.0, "ZBL": 396.0}}, "Te on Se": {"energy_in_the_laboratory_eV": 262, "eV_Å²": {"r²SCAN": 621.0, "ZBL": 640.0}}}}, {"energy_eV": 300, "area_Å²": {"r²SCAN": 3.15, "LDA": 3.12, "PBE0": 3.15, "ωB97M-V": 3.15, "Hartree–Fock": 3.17, "MP2": 3.14, "CCSD(T)": 3.15, "ZBL": 3.19, "Kr–C": 2.99, "Molière": 3.42}, "formulas'_errors_in_%_of_r²SCAN's_area": {"ZBL": 1.2, "Kr–C": -5.0, "Molière": 8.6}, "nuclear_stopping": {"Se on Te": {"energy_in_the_laboratory_eV": 486, "eV_Å²": {"r²SCAN": 722.0, "ZBL": 731.0}}, "Te on Se": {"energy_in_the_laboratory_eV": 785, "eV_Å²": {"r²SCAN": 1170.0, "ZBL": 1180.0}}}}, {"energy_eV": 1000, "area_Å²": {"r²SCAN": 1.75, "LDA": 1.74, "PBE0": 1.75, "ωB97M-V": 1.75, "Hartree–Fock": 1.76, "ZBL": 1.74, "Kr–C": 1.65, "Molière": 1.95}, "formulas'_errors_in_%_of_r²SCAN's_area": {"ZBL": -0.8, "Kr–C": -5.8, "Molière": 11.3}, "nuclear_stopping": {"Se on Te": {"energy_in_the_laboratory_eV": 1619, "eV_Å²": {"r²SCAN": 1340.0, "ZBL": 1330.0}}, "Te on Se": {"energy_in_the_laboratory_eV": 2616, "eV_Å²": {"r²SCAN": 2170.0, "ZBL": 2150.0}}}}, {"energy_eV": 3000, "area_Å²": {"r²SCAN": 0.914, "LDA": 0.911, "PBE0": 0.913, "ωB97M-V": 0.914, "Hartree–Fock": 0.917, "ZBL": 0.918, "Kr–C": 0.878, "Molière": 1.03}, "formulas'_errors_in_%_of_r²SCAN's_area": {"ZBL": 0.5, "Kr–C": -3.9, "Molière": 13.2}, "nuclear_stopping": {"Se on Te": {"energy_in_the_laboratory_eV": 4857, "eV_Å²": {"r²SCAN": 2100.0, "ZBL": 2110.0}}, "Te on Se": {"energy_in_the_laboratory_eV": 7847, "eV_Å²": {"r²SCAN": 3390.0, "ZBL": 3400.0}}}}]}, "electronic_states": {"about": "In r²SCAN. The screening is the energy as a share of the bare nuclei's repulsion. The spin is the excess of electrons with one spin over those with the other, or 2S. Where S² is well over S(S + 1), the determinant mixes several spin states, and its spin needn't be the true ground state's. Other methods' spins are given where their lowest configuration's differs. A dipole is positive if the second atom's end is. The next configuration's energy is over the lowest's, and is given only where one that was run lies within 1 eV. It has to differ in its numbers of σ, π, δ or φ electrons, or of doubly filled orbitals.", "values": [{"distance_Å": 0.3, "screening": 0.123, "electrons": "32 σ, 38 π, 12 δ, 4 φ", "spin": 2, "S²": 2.02, "highest_filled_level_eV": -3.6, "dipole_D": -4.19, "next_configuration_eV": 0.24, "starts_tried": 19}, {"distance_Å": 0.35, "screening": 0.0977, "electrons": "32 σ, 36 π, 14 δ, 4 φ", "spin": 0, "S²": 1.0, "highest_filled_level_eV": -1.7, "dipole_D": -0.15, "spin_in_other_methods": {"LDA": 2, "PBE0": 2, "ωB97M-V": 2, "Hartree–Fock": 2, "MP2": 2, "CCSD(T)": 2}, "next_configuration_eV": 0.05, "starts_tried": 17}, {"distance_Å": 0.4, "screening": 0.0785, "electrons": "32 σ, 36 π, 14 δ, 4 φ", "spin": 0, "S²": 1.0, "highest_filled_level_eV": -1.06, "dipole_D": 0.61, "spin_in_other_methods": {"LDA": 2, "PBE0": 2, "ωB97M-V": 2, "Hartree–Fock": 2}, "next_configuration_eV": 0.09, "starts_tried": 32}, {"distance_Å": 0.45, "screening": 0.0622, "electrons": "34 σ, 36 π, 14 δ, 2 φ", "spin": 4, "S²": 6.01, "highest_filled_level_eV": -3.65, "dipole_D": -2.58, "next_configuration_eV": 0.03, "starts_tried": 25}, {"distance_Å": 0.5, "screening": 0.0501, "electrons": "35 σ, 36 π, 14 δ, 1 φ", "spin": 4, "S²": 6.01, "highest_filled_level_eV": -3.35, "dipole_D": -0.26, "spin_in_other_methods": {"LDA": 2, "ωB97M-V": 2}, "next_configuration_eV": 0.02, "starts_tried": 35}, {"distance_Å": 0.6, "screening": 0.0342, "electrons": "35 σ, 38 π, 13 δ", "spin": 4, "S²": 6.01, "highest_filled_level_eV": -3.34, "dipole_D": -0.67, "spin_in_other_methods": {"LDA": 2, "PBE0": 2, "ωB97M-V": 2, "Hartree–Fock": 2}, "next_configuration_eV": 0.07, "starts_tried": 35}, {"distance_Å": 0.7, "screening": 0.024, "electrons": "36 σ, 38 π, 12 δ", "spin": 2, "S²": 2.02, "highest_filled_level_eV": -3.19, "dipole_D": -1.94, "next_configuration_eV": 0.7, "starts_tried": 24}, {"distance_Å": 0.8, "screening": 0.0167, "electrons": "36 σ, 38 π, 12 δ", "spin": 2, "S²": 2.02, "highest_filled_level_eV": -3.24, "dipole_D": -1.58, "starts_tried": 19}, {"distance_Å": 0.9, "screening": 0.0115, "electrons": "36 σ, 38 π, 12 δ", "spin": 2, "S²": 2.01, "highest_filled_level_eV": -3.28, "dipole_D": -1.01, "starts_tried": 17}, {"distance_Å": 1.0, "screening": 0.00811, "electrons": "36 σ, 38 π, 12 δ", "spin": 2, "S²": 2.01, "highest_filled_level_eV": -3.42, "dipole_D": -0.71, "starts_tried": 17}, {"distance_Å": 1.1, "screening": 0.00581, "electrons": "36 σ, 38 π, 12 δ", "spin": 2, "S²": 2.01, "highest_filled_level_eV": -3.57, "dipole_D": -0.6, "starts_tried": 16}, {"distance_Å": 1.2, "screening": 0.0042, "electrons": "36 σ, 38 π, 12 δ", "spin": 2, "S²": 2.01, "highest_filled_level_eV": -3.71, "dipole_D": -0.57, "starts_tried": 26}, {"distance_Å": 1.3, "screening": 0.00302, "electrons": "36 σ, 38 π, 12 δ", "spin": 2, "S²": 2.01, "highest_filled_level_eV": -3.84, "dipole_D": -0.52, "starts_tried": 26}, {"distance_Å": 1.4, "screening": 0.00213, "electrons": "36 σ, 38 π, 12 δ", "spin": 2, "S²": 2.01, "highest_filled_level_eV": -3.98, "dipole_D": -0.43, "starts_tried": 26}, {"distance_Å": 1.5, "screening": 0.00145, "electrons": "36 σ, 38 π, 12 δ", "spin": 2, "S²": 2.01, "highest_filled_level_eV": -4.14, "dipole_D": -0.29, "starts_tried": 26}, {"distance_Å": 1.6, "screening": 0.000929, "electrons": "36 σ, 38 π, 12 δ", "spin": 2, "S²": 2.01, "highest_filled_level_eV": -4.32, "dipole_D": -0.12, "starts_tried": 24}, {"distance_Å": 1.8, "screening": 0.000248, "electrons": "36 σ, 38 π, 12 δ", "spin": 2, "S²": 2.01, "highest_filled_level_eV": -4.72, "dipole_D": 0.24, "starts_tried": 24}, {"distance_Å": 2.0, "screening": -0.000111, "electrons": "36 σ, 38 π, 12 δ", "spin": 2, "S²": 2.01, "highest_filled_level_eV": -5.13, "dipole_D": 0.56, "starts_tried": 24}, {"distance_Å": 2.2, "screening": -0.000276, "electrons": "36 σ, 38 π, 12 δ", "spin": 2, "S²": 2.01, "highest_filled_level_eV": -5.52, "dipole_D": 0.79, "starts_tried": 28}]}, "convergence_with_the_basis": [{"distance_Å": 0.5, "r²SCAN_eV": {"double_zeta": 2575.8, "triple_zeta": 2550.8, "quadruple_zeta": 2545.3}, "triple_over_quadruple_in_%": 0.2}, {"distance_Å": 0.9, "r²SCAN_eV": {"double_zeta": 329.0, "triple_zeta": 326.4, "quadruple_zeta": 325.6}, "triple_over_quadruple_in_%": 0.2}, {"distance_Å": 1.5, "r²SCAN_eV": {"double_zeta": 24.72, "triple_zeta": 24.58, "quadruple_zeta": 24.49}, "triple_over_quadruple_in_%": 0.4}, {"distance_Å": 1.8, "r²SCAN_eV": {"double_zeta": 3.55, "triple_zeta": 3.506, "quadruple_zeta": 3.472}, "triple_over_quadruple_in_%": 1.0}], "against_VASP": {"about": "How close VASP's PAW files can come. These are other runs than those above: r²SCAN without spin and with Fermi smearing of 0.3 eV, for the pair and its atoms, so that both codes treat spin and occupations alike. The values are free energies. VASP had its PBE-made files, a cubic box of 11 Å and the stated cutoff. Its error is against PySCF with all electrons, and includes those of its frozen cores, its overlapping spheres, its cutoff and its box, and that of PySCF's basis. The box's reached 3.5% in tests with Cs, at 3 eV. VASP's error is given as a percentage only where the all-electron repulsion is over 3 eV. A null is a run that didn't converge or finish, as VASP's may not where its spheres overlap far.", "values": [{"distance_Å": 1.0, "all_electrons_eV": 206.2, "VASP_eV": {"Se and Te at 400 eV": 171.6, "Se_sv_GW and Te_sv_GW at 900 eV": 212.5}, "error_in_%": {"Se and Te at 400 eV": -16.8, "Se_sv_GW and Te_sv_GW at 900 eV": 3.1}}, {"distance_Å": 1.1, "all_electrons_eV": 134.2, "VASP_eV": {"Se and Te at 400 eV": 127.9, "Se_sv_GW and Te_sv_GW at 900 eV": 135.0}, "error_in_%": {"Se and Te at 400 eV": -4.7, "Se_sv_GW and Te_sv_GW at 900 eV": 0.6}}, {"distance_Å": 1.2, "all_electrons_eV": 88.89, "VASP_eV": {"Se and Te at 400 eV": 92.29, "Se_sv_GW and Te_sv_GW at 900 eV": 89.29}, "error_in_%": {"Se and Te at 400 eV": 3.8, "Se_sv_GW and Te_sv_GW at 900 eV": 0.4}}, {"distance_Å": 1.3, "all_electrons_eV": 58.97, "VASP_eV": {"Se and Te at 400 eV": 63.79, "Se_sv_GW and Te_sv_GW at 900 eV": 59.34}, "error_in_%": {"Se and Te at 400 eV": 8.2, "Se_sv_GW and Te_sv_GW at 900 eV": 0.6}}, {"distance_Å": 1.4, "all_electrons_eV": 38.55, "VASP_eV": {"Se and Te at 400 eV": 42.02, "Se_sv_GW and Te_sv_GW at 900 eV": 38.72}, "error_in_%": {"Se and Te at 400 eV": 9.0, "Se_sv_GW and Te_sv_GW at 900 eV": 0.5}}, {"distance_Å": 1.5, "all_electrons_eV": 24.39, "VASP_eV": {"Se and Te at 400 eV": 26.32, "Se_sv_GW and Te_sv_GW at 900 eV": 24.41}, "error_in_%": {"Se and Te at 400 eV": 7.9, "Se_sv_GW and Te_sv_GW at 900 eV": 0.1}}, {"distance_Å": 1.6, "all_electrons_eV": 14.57, "VASP_eV": {"Se and Te at 400 eV": 15.48, "Se_sv_GW and Te_sv_GW at 900 eV": 14.53}, "error_in_%": {"Se and Te at 400 eV": 6.2, "Se_sv_GW and Te_sv_GW at 900 eV": -0.3}}, {"distance_Å": 1.8, "all_electrons_eV": 3.277, "VASP_eV": {"Se and Te at 400 eV": 3.421, "Se_sv_GW and Te_sv_GW at 900 eV": 3.23}, "error_in_%": {"Se and Te at 400 eV": 4.4, "Se_sv_GW and Te_sv_GW at 900 eV": -1.4}}, {"distance_Å": 2.0, "all_electrons_eV": -1.665, "VASP_eV": {"Se and Te at 400 eV": -1.668, "Se_sv_GW and Te_sv_GW at 900 eV": -1.696}}, {"distance_Å": 2.2, "all_electrons_eV": -3.479, "VASP_eV": {"Se and Te at 400 eV": -3.504, "Se_sv_GW and Te_sv_GW at 900 eV": -3.5}}]}, "run_times": ["a free atom's levels in PySCF, in r²SCAN and then Hartree–Fock, to choose its frozen core, 2 runs (1 atoms): 5 to 7 s each on 16 vCPUs (AMD EPYC).", "all-electron runs of a free atom in PySCF: a search of its configurations in r²SCAN, and then LDA, PBE0, ωB97M-V, Hartree–Fock, MP2 and CCSD(T), 2 runs (1 atoms): 25 to 67 s each on 16 vCPUs (AMD EPYC).", "all-electron runs of the pair at each distance in PySCF: a search of its configurations in r²SCAN, and then LDA, PBE0, ωB97M-V, Hartree–Fock, MP2 and CCSD(T) (2 atoms): 4,617 s on 32 vCPUs (Intel Xeon).", "a search of the pair's configurations, in all-electron Hartree–Fock in PySCF (2 atoms): 646 s on 16 vCPUs (Intel Xeon).", "all-electron r²SCAN single points without spin in PySCF, of the pair and its atoms (2 atoms): 139 s on 16 vCPUs (Intel Xeon)."]}